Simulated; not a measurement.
{"property": "capture of carriers at a defect's level", "host": "Hf₀.₅Zr₀.₅O₂ in hafnia's polar orthorhombic form, with Hf and Zr in alternate (001) planes", "formula": "HfZrO4", "space_group": "Pc", "defect": "Mg on a site of Hf next to Si on a site of Hf", "symbol": "Mg_Hf–Si_Hf", "level": "(0/-1)", "method": "Every value is calculated by DFT, and not measured, in our plane-wave PAW DFT code. Each is under its method's name: the screened hybrid HSE06; DD-r²SCAN, which is r²SCAN with a share of 1/ε∞ = 0.205 of unscreened exact exchange; the middle-range hybrid HISS; or plain r²SCAN, whose gap is too narrow. The cell has 144 sites, on r²SCAN's lattice, with one mean-value k-point and smooth cutoffs centred on 510 eV (HSE06 and HISS) and 540 eV (DD-r²SCAN and r²SCAN). Each charge's start came from a search of many sites, shapes and spins in r²SCAN and HSE06, on an earlier build. HSE06 relaxed those starts. To find two states that a downhill path joins, one charge's structure is then given the other charge and relaxed. Each method relaxed both states at those spins, and followed each along the line through the minima, with closed shells kept unpolarised. Lower electronic states were searched for at both minima's structures, and not at the other points. The points take a looser SCF tolerance than the default, which moved a test's energy by under 0.2 meV. Where the carrier leaves its orbital on the defect, the difference of the two curves is extended as a straight line. Levels have Kumagai and Oba's correction (Phys. Rev. B 89, 195205), and count from that method's own band edges. The ions beyond the cell are added, as a second vibration that a point charge displaces, to the relaxation energies, Huang–Rhys factors, light, barriers and cross-sections. Cross-sections follow Alkauskas, Yan and Van de Walle (Phys. Rev. B 90, 075202), on each method's anharmonic curves. All take HSE06's electron–phonon coupling with the bands within 26 meV of the edge, uncorrected for the cell's charge, and a point charge's Sommerfeld factor at HSE06's harmonic mean mass. That analysis is by our own code. There is no spin–orbit coupling, dispersion term, vibrational entropy or narrowing of the gap by vibrations.", "lab_check": {"result": "This kind missed most of the marks that were set before it was compared with measurements. Only its levels passed. The figures are HSE06's, mostly for Si, Ge and GaN, and no gate oxide or silicon nitride was checked.", "levels": "Passed in HSE06 and DD-r²SCAN, and missed in the other two. 55 of 57 were found, and missed by 0.13 eV on average (10% of the gap), and by up to 0.67. DD-r²SCAN's missed by 0.13, HISS's by 0.18 and r²SCAN's by 0.28. Differences within a host missed by 0.14 eV, which is 90% of their mean size, though those over 0.2 eV had the right sign in 93% of pairs. The only three in oxides (Ga₂O₃ and ZnO) were all about 0.4 eV too shallow (34 to 71% of their depth). HSE06's gaps of GaN and AlN are 8% too narrow, and the other hybrids' 5 to 16% too wide. Oxides' gaps may be further off.", "relaxation_energies": "Missed. 20 were too large by 0.17 eV on average (53% of the measured mean), as an offset and not a factor, and the other hybrids' were larger still. In GaN about 0.07 eV of that comes from how the measured ones are defined. Changes within a host were good to 28%, and those over 0.1 eV had the right sign in 96% of pairs. Ten phonon energies were 37% too low, largely as they leave out the ions beyond the cell.", "light": "Missed. All 16 energies were too low, by 0.45 eV on average (17%; DD-r²SCAN's missed by 12% and HISS's by 11%) and by up to 1.3 in ZnO, though changes over 0.2 eV within a host all had the right sign. Ten widths in GaN were within 11% on average, but their order was unreliable.", "cross_sections": "Missed badly. 30 of 44 got a value. The 16 that release under three times their relaxation energy were off by a median factor of 10, and by up to 10⁵. The other 14 were off by a median factor of about 6,000, and by up to 10¹⁰ or more, nearly all too low, as were all 7 at attractive centres.", "barriers": "Missed. The cross-sections' own had a value for only 11, which missed by 0.02 eV on average, or as much as their size. Of the 16 classical barriers on the curves, 8 were under 0.1 eV, and the rest were 0.12 to 2.3 eV. So a high barrier or a small cross-section here doesn't show that the real capture is slow."}, "known_error": "A random sample, of 69 levels of 25 defects, was repeated in HSE06 in a cell about twice as large, at one k-point. In gaps over 2 eV the levels moved by 0.3% of the gap on average, the relaxation energies by 1.5% of their mean and the barriers by 5% of theirs. In narrower gaps those were 1.3%, 7% and 27%, the last mostly in a few cases. Cross-sections typically moved under twofold, but at worst by over 10⁵ (in Ge). By the later, fuller set of those repeats, about one in nine distances between the minima, and one in seven Huang–Rhys factors, moved by 10% or more. Searching 26 crossings in all coordinates changed their barriers by about 20% of their mean, and lowered 5 by over 0.1 eV. In a small cell, VASP's HSE06 repeated 172 sums of the two relaxation energies to 0.3% of their mean in the wider gaps, and to 0.5% in the narrower. In one more it ended in another electronic state, and was 55% higher. A barrier that rests on an extended curve is rough. Searching 61 defects again, with three times the random moves, found a lower state at 7 of their 183 stable charges (4%).", "definitions": "Q is the mass-weighted distance along the straight line from the higher charge's minimum (x = 0) to the lower's (x = 1). A charge's relaxation energy is its energy at the other's structure above its own minimum. Its phonon energy is from the cell's curvature along Q about that minimum, and its Huang–Rhys factor counts the phonons in its relaxation. A barrier on the curves is the least classical energy at which the two states meet, with the carrier at its band's edge. Tunnelling or a crossing off the line can make a real activation energy far lower, and a repulsive centre's field adds to it. Marcus's is (released − λ)²/4λ, for the mean relaxation energy λ, where the two are within twofold. A capture is inverted if it releases more than the final charge's relaxation energy. Light's energies are vertical ones, between the level and that band's edge. They're given where they lie in the gap and both charges keep the carrier on the defect, and don't show that it glows. A width is at half height, for a Gaussian. It takes one vibration along the line for all those in the cell, and so is narrower than they would give wherever soft and stiff ones both take part. A cross-section is for direct capture by many phonons alone, into one final structure, and is the coefficient over √(3kT/m), with the density-of-states mass. It leaves out capture through excited or hydrogen-like states, other vibrations, Auger capture and light, so a real one can be far larger. The carrier is taken to be in its band, though many oxides trap holes by themselves. A host's atom between the sites, with an empty site beside it, has sometimes just swung aside by about 1 Å, with its bonds whole. A small v is a vacancy.", "notes_with_values_in_HSE06_unless_they_name_another_method": ["In this host HSE06 traps a hole with no defect, about 0.35 eV from its band's edge. So a defect binds one only by as much as its level is deeper than that.", "Some of these results are doubtful; see the notes after them."], "band_gap_eV": {"HSE06": 5.62, "DD-r²SCAN": 6.33, "HISS": 6.49, "r²SCAN": 4.47}, "level_above_valence_band_eV": {"HSE06": 1.71, "DD-r²SCAN": 1.83, "HISS": 2.2, "r²SCAN": 0.67}, "distance_between_the_minima_u½Å": {"HSE06": 4.67, "DD-r²SCAN": 4.93, "HISS": 5.07, "r²SCAN": 4.66}, "longest_move_of_an_atom_Å": {"HSE06": 0.66, "DD-r²SCAN": 0.7, "HISS": 0.74, "r²SCAN": 0.64}, "part_of_each_relaxation_energy_from_ions_beyond_the_cell_eV": 0.29, "states": [{"charge": 0, "net_spin_μB": 0, "structure_in_HSE06": "One Mg lies on a 7-fold site of Hf, with 6 O at 2.02 to 2.42 Å. One Si lies between the sites, with 4 O at 1.59 to 1.68 Å. A 7-fold site of Hf is empty, 3.97 Å from the Mg and 1.27 Å from the Si. Those two atoms are 3.03 Å apart. Of the host's other atoms, these have drawn together: O–O from 2.72 to 1.46 Å.", "relaxation_energy_eV": {"HSE06": 2.58, "DD-r²SCAN": 2.67, "HISS": 3.41, "r²SCAN": 1.4}, "phonon_energy_meV": {"HSE06": 68, "DD-r²SCAN": 68, "HISS": 75, "r²SCAN": 61}, "Huang_Rhys_factor": {"HSE06": 37.0, "DD-r²SCAN": 39.0, "HISS": 45.0, "r²SCAN": 22.0}}, {"charge": -1, "net_spin_μB": 1, "structure_in_HSE06": "One Mg lies on a 7-fold site of Hf, with 6 O at 2.02 to 2.41 Å. One Si lies between the sites, with 4 O at 1.59 to 1.68 Å and 1 Zr at 2.93 Å. A 7-fold site of Hf is empty, 3.96 Å from the Mg and 1.28 Å from the Si. Those two atoms are 3.02 Å apart.", "relaxation_is_a_rough_one_from_an_extended_curve_in": "HSE06, DD-r²SCAN, HISS and r²SCAN", "relaxation_energy_eV": {"HSE06": 4.22, "DD-r²SCAN": 4.35, "HISS": 4.77, "r²SCAN": 3.85}, "phonon_energy_meV": {"HSE06": 24, "DD-r²SCAN": 25, "HISS": 26, "r²SCAN": 24}, "Huang_Rhys_factor": {"HSE06": 160.0, "DD-r²SCAN": 170.0, "HISS": 170.0, "r²SCAN": 150.0}}], "electron_capture": {"reaction": "Mg_Hf–Si_Hf(0) + e⁻ → Mg_Hf–Si_Hf(-1)", "centre": "neutral", "energy_released_eV": {"HSE06": 3.91, "DD-r²SCAN": 4.5, "HISS": 4.29, "r²SCAN": 3.79}, "barrier_rests_on_an_extended_curve_in": "HSE06, DD-r²SCAN, HISS and r²SCAN", "barrier_on_the_curves_eV": {"HSE06": 0.01, "DD-r²SCAN": 0.0, "HISS": 0.02, "r²SCAN": 0.0}, "Marcus's_barrier_eV": {"HSE06": 0.02, "DD-r²SCAN": 0.07, "HISS": 0.0}, "no_cross_section": "No usable electron–phonon coupling was obtained."}, "hole_capture": {"reaction": "Mg_Hf–Si_Hf(-1) + h⁺ → Mg_Hf–Si_Hf(0)", "centre": "attractive", "energy_released_eV": {"HSE06": 1.71, "DD-r²SCAN": 1.83, "HISS": 2.2, "r²SCAN": 0.67}, "Marcus's_barrier_eV": {"HSE06": 0.21, "DD-r²SCAN": 0.2, "HISS": 0.22}, "no_cross_section": "No usable electron–phonon coupling was obtained."}, "agreement_between_methods": {"the_level_lies": {"in the gap's lower half": "HSE06, DD-r²SCAN, HISS and r²SCAN"}, "the_lower_barrier_on_the_curves_is": {"the electron's": "HSE06, DD-r²SCAN, HISS and r²SCAN"}, "the_electron's_capture_is": {"not inverted": "HSE06, HISS and r²SCAN", "inverted": "DD-r²SCAN"}, "the_hole's_capture_is": {"not inverted": "HSE06, DD-r²SCAN, HISS and r²SCAN"}, "range_of_λ_among_the_hybrids_as_percent_of_its_mean": 19}, "atoms_in_HSE06": {"orbital_that_takes_the_carrier": "By Löwdin's projections at x = 0.5 and one k-point, which can make like atoms differ, it has 46% on O13 (mostly p) and 38% on O15 (mostly p), and 9% on the half of the atoms that is furthest from the defect.", "bonds_and_near_distances_that_change_most_Å_from_0_to_-1": ["O13–O15 1.456 → 2.351", "Zr1–O15 3.005 → 3.248", "Zr2–O15 2.389 → 2.195", "O15–Hf2 2.215 → 2.083", "Hf1–O15 2.284 → 2.157", "O14–Hf2 2.123 → 2.222"], "columns": "atom | place at x = 0, in Å from the defect's middle | move to x = 1, in Å | moments at x = 0 and 1, in μB | Bader charges likewise", "about_those_places": "The cell is periodic, and some of these atoms lie nearer to each other, or to the defect's middle, by their images in the next cell than by these places."}, "curves_in_HSE06": {"columns": "x | Q in u½Å | the cell's energy in eV above its own minimum, of Mg_Hf–Si_Hf(0) | of Mg_Hf–Si_Hf(-1). Brackets mark a point that the curve leaves out, as one charge's electrons are changing their state there or before it, and a dash one that wasn't obtained.", "points": ["-0.36 | -1.67 | 2.666 | –", "-0.28 | -1.33 | 1.451 | –", "-0.20 | -0.94 | 0.632 | –", "-0.14 | -0.64 | 0.260 | (4.172)", "0.00 | 0.00 | 0.000 | (3.765)", "0.17 | 0.78 | 0.236 | 2.390", "0.33 | 1.56 | 0.734 | 1.266", "0.50 | 2.34 | 1.284 | 0.585", "0.67 | 3.12 | 1.751 | 0.216", "0.83 | 3.90 | 2.080 | 0.046", "1.00 | 4.67 | 2.299 | 0.000", "1.28 | 5.99 | 2.559 | 0.104", "1.68 | 7.84 | (3.085) | 0.663", "1.95 | 9.11 | – | 1.435", "2.23 | 10.42 | – | 2.620"]}, "host_crystal": {"primitive_cell_Å": ["0.0000 5.0511 0.0000", "-0.0077 0.0000 5.0781", "5.2654 0.0000 -0.0080"], "supercell_matrix": [[-2, 1, -1], [1, -2, -1], [-1, -2, 1]], "nearest_image_Å": 12.5, "means_over_directions_in_r²SCAN": {"optical_permittivity": 4.88, "static_permittivity": 23.6, "mean_longitudinal_optical_phonon_meV": 83}, "masses_of_one_band_and_valley_in_HSE06": {"electron": {"density_of_states": 1.8, "harmonic_mean": 1.8}, "hole": {"density_of_states": 2.5, "harmonic_mean": 1.7}}}, "notes_on_the_results": {"notes_with_values_in_HSE06_unless_they_name_another_method": ["This Mg_Hf–Si_Hf(0) lies 0.24 eV above the lowest that was found at that charge, and so is metastable. The level between the two charges' lowest states is at 1.95 eV from the valence band's edge.", "In Mg_Hf–Si_Hf(0), Si has left its site.", "At the other charge's structure Mg_Hf–Si_Hf(0) has a lower electronic state than the one whose values are given: by 0.68 eV in HSE06 (net spin 2 μB), 0.90 eV in DD-r²SCAN (net spin 2 μB), 1.19 eV in HISS (net spin 2 μB) and 0.42 eV in r²SCAN (net spin 2 μB).", "In Mg_Hf–Si_Hf(-1), Si has left its site.", "Mg_Hf–Si_Hf(-1) is never the lowest charge (a negative U), by at least 0.32 eV: 0 and -2 are equal at 1.64 eV from the valence band's edge.", "In HSE06, DD-r²SCAN, HISS and r²SCAN an atom moves by over 0.6 Å, so one straight vibration describes the change only roughly."]}, "run_times": ["HSE06 relaxation and search for lower electronic states in our DFT code, 4 runs (144 atoms): 29 to 39 s each on one H100.", "HSE06 in our DFT code: both charges' relaxations, the points of both curves, and the searches for lower electronic states (144 atoms): 243 s on one H100.", "HSE06 relaxation of the perfect supercell, and band edges in the primitive cell, in our DFT code (144 atoms): 24 s on one H200.", "DD-r²SCAN in our DFT code: both charges' relaxations, the points of both curves, and the searches for lower electronic states (144 atoms): 345 s on one H100.", "DD-r²SCAN relaxation of the perfect supercell, and band edges in the primitive cell, in our DFT code (144 atoms): 24 s on one H200.", "HISS in our DFT code: both charges' relaxations, the points of both curves, and the searches for lower electronic states (144 atoms): 361 s on one H100.", "HISS relaxation of the perfect supercell, and band edges in the primitive cell, in our DFT code (144 atoms): 34 s on one H200.", "r²SCAN in our DFT code: both charges' relaxations, the points of both curves, and the searches for lower electronic states (144 atoms): 1,621 s on 32 vCPUs (Intel Xeon Platinum 8488C).", "r²SCAN relaxation of the perfect supercell, and band edges in the primitive cell, in our DFT code (144 atoms): 17 s on 32 vCPUs (AMD EPYC)."]}